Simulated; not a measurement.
{"formula": "Ga12Al6Ge", "space_group": "R-3", "property": "relaxed structure and formation energy", "method": {"name": "r²SCAN", "program": "dft", "known_error": "On alloys and other crystals with few anions or none in our tests, it missed measured formation enthalpies by 0.05 eV per atom and volumes by 1.5% on average. Its competing phases and elements may have used any of our builds. Put on one zero, their energies agreed within 0.13 meV per atom in nine of ten, but about one magnetic run in fifty ended in another state."}, "notes": ["The hull is built from a list of measured and predicted phases of these elements, in the same method. Most of those were relaxed by a learned potential and then loosely by DFT, which in a few left the potential's cell as it was.", "The states at the Fermi level are averaged over about 0.1 eV.", "A label such as Ga1 counts that element's sites, in the structure's order.", "The formation energy is relative to α-Ga, fcc Al and diamond Ge.", "Our list of phases has no other structure of this formula, so none was compared."], "values": {"formation_energy_eV_per_atom": 0.122, "energy_above_hull_meV_per_atom": 122, "cohesive_energy_eV_per_atom": 3.01, "band_gap_eV": 0.0, "states_at_fermi_level_per_eV_per_atom": 0.36, "unenhanced_sommerfeld_coefficient_mJ_per_K2_per_mol_of_atoms": 0.85, "density_g_per_cm3": 4.98, "volume_Å3_per_atom": 18.8, "magnetic_order": "none", "dimensions_of_bonding": 3, "is_polar": false, "nearest_neighbours_Å": {"Ga–Al": 2.62, "Ga–Ge": 2.67}, "neighbours": {"Ga1": "3 Al (1 at 2.66, 1 at 2.69 and 1 at 3.12 Å), 5 Ga at 2.66 to 3.01 Å and 1 Ge at 2.67 Å", "Ga2": "4 Al at 2.62 to 2.83 Å and 5 Ga (1 at 2.66, 3 at 2.82 and 1 at 3.12 Å)", "Al": "7 Ga at 2.62 to 3.12 Å and 2 Al at 2.87 Å", "Ge": "6 Ga at 2.67 Å"}, "shortest_distances_of_other_pairs_Å": {"Al–Ge": 3.64}, "lowest_mixture_of_other_formulas": [{"formula": "Ga", "share_of_atoms": 0.632}, {"formula": "Al", "share_of_atoms": 0.316}, {"formula": "Ge", "share_of_atoms": 0.053}], "energy_above_that_mixture_meV_per_atom": 122}, "structure": {"cell": {"a": 10.802, "c": 10.605}, "sites": [["Ga", "18f", 0.0499, 0.2588, 0.9298], ["Ga", "18f", 0.0549, 0.2558, 0.4404], ["Al", "18f", 0.0336, 0.1676, 0.6946], ["Ge", "3a", 0, 0, 0]], "relaxed_in": "r²SCAN", "before_relaxation": {"source": "a calculated one from the Alexandria database", "space_group": "R-3", "cell": {"a": 10.913, "c": 10.756}, "sites": [["Ga", "18f", 0.051, 0.2615, 0.9337], ["Ga", "18f", 0.0604, 0.2569, 0.4431], ["Al", "18f", 0.0331, 0.163, 0.7009], ["Ge", "3a", 0, 0, 0]]}}, "notes_on_the_results": {"notes": ["DFT reaches this structure both by itself and after a learned potential has taken the relaxation's first steps. No distortion of lower symmetry was looked for, except any that an order of spins or orbitals brings, so the crystal may be unstable against one.", "No moments survive from a start with parallel spins."]}, "run_times": {"relaxation_and_ground_state": ["The learned potential PET-MAD, first guess at the structure, which DFT may not use (19 atoms): 37 s on 4 vCPUs (AMD EPYC).", "r²SCAN single point, 2 runs (19 atoms): 7 s (100 k-points, light settings) and 12 s (28 k-points, spin-polarised) on 4 vCPUs (AMD EPYC).", "r²SCAN single point, 3 runs (19 atoms): from 7 s (100 k-points, spin-polarised, light settings) to 14 s (275 k-points) on 16 vCPUs (Intel Xeon), summing to 30 s.", "r²SCAN relaxation, 4 runs (19 atoms): from 8 s (54 k-points, 5 steps) to 38 s (5×5×5 k-mesh, 13 steps) on 16 vCPUs, summing to 97 s.", "r²SCAN single point with band energies (19 atoms, 162 k-points, bands at 108 k-points): 25 s on 16 vCPUs (Intel Xeon).", "Together these used 44 vCPU-minutes."]}}